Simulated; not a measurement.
{"formula": "Rb2SrPu2O7", "space_group": "Aem2", "property": "magnetic ground state among collinear orders", "method": {"name": "r²SCAN+U (U = 1 eV on Pu)", "program": "dft", "known_error": "Our tests don't give its error for the magnetic order of a compound of Np or Pu, and it can choose the wrong order, or give one to a crystal that really has none."}, "notes": ["The moments are spins alone, and a site's is that within a sphere whose radius is about 0.4 of its atom's shortest bond.", "A label such as O3 counts that element's sites, in the structure's order.", "The values with spin–orbit coupling rest on a further run, with no atom moved and the spins started along c. All the others leave it out. A small change in an actinide's spin doesn't show that the coupling matters little.", "The moments on plutonium are the spins alone, without the orbital moment, which opposes the spin and is usually as large or larger. The real moments on plutonium, and their order, may be quite different, or they may vanish.", "With spin–orbit coupling a gap in r²SCAN+U is usually too narrow, so it needn't be nearer the real one than the gap without."], "caution": "Some of these results are doubtful; see the notes after them.", "values": {"magnetic_order": "antiferromagnetic", "kind_of_order_is_decided_in_this_method": true, "net_moment_μB_per_formula_unit": 0.0, "site_moments_μB": {"Pu": [2.66, -2.66], "O3": [0.1, -0.1], "O2": [0.05, -0.05], "O4": [0.04, -0.04]}, "with_spin_orbit": {"sizes_of_spin_moments_μB": {"Pu": 2.47}}, "without_it_on_the_same_k_points": {"sizes_of_spin_moments_μB": {"Pu": 2.66}}}, "structure": {"cell": {"a": 6.029, "b": 22.735, "c": 6.068}, "sites": [["Rb", "8d", 0.2485, 0.0564, 0], ["Sr", "4c", 0.2549, 0.25, 0.0358], ["Pu", "8d", 0.2471, 0.1567, 0.5051], ["O", "4c", 0.1869, 0.25, 0.488], ["O", "8d", 0.0463, 0.1561, 0.2067], ["O", "8d", 0.2741, 0.0702, 0.5089], ["O", "8d", 0.4684, 0.1752, 0.7868]], "relaxed_in": "r²SCAN+U (U = 1 eV on Pu)", "starting_structure": "a calculated one from the Alexandria database"}, "ground_state": {"method": "r²SCAN+U", "program": "dft", "energy_above_hull_meV_per_atom": 19}, "notes_on_the_results": {"notes": ["By their coarse meshes of k-points, the list's energies can be several meV off.", "The runs in the list of orders had another structure, spin state or filling of the orbitals than the ground state, so their energies don't measure the coupling of its spins.", "The crystal's relaxation began in space group I4/mmm with 12 atoms in the primitive cell, and didn't keep that symmetry.", "Spins are opposed in 1/3 of the Pu–Pu pairs at 4.25 Å and in none at 4.30 Å. The spins form alternating (010) layers, 4.2 to 7.1 Å apart. In the usual tetragonal axes of the undistorted crystal, they are (001) layers. The pairs that O bridges at over 140° are Pu–O–Pu at 4.25 Å (158 to 160°), 1/3 opposed; and Pu–O–Pu at 4.30 Å (154°), all parallel.", "This is the lowest state found from 21 collinear starts. The list's distances and energies, per Pu, are from rougher runs with fewer k-points, on one structure from earlier in the search, far from the final one. With the two compared states relaxed and with the full k-points, this state lies 6.6 meV per Pu below parallel spins. The order that is lowest in the list ends 0.2 meV per Pu above this one. The list leaves out further states, from −81 up.", "Parallel spins gain 77 meV per Pu by a distortion that changes the crystal's symmetry, to which an opposed order led, and the comparison allows for that. Much of that gain may come from another filling of the f orbitals, and not from the atoms' moves.", "The electrons with a U may settle in several states, and this is the lowest that a search found in this cell. The orbitals with a U have less symmetry than the starting structure, and the atoms were free to follow. An order of f orbitals can distort a crystal far more here than it really does."]}}